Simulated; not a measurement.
{"formula": "SrCuScTe2S", "space_group": "Cmcm", "property": "Seebeck coefficient against doping and temperature", "of": {"carriers": "holes"}, "method": {"name": "Boltzmann equation at a constant relaxation time, on HSE06's bands with spin–orbit coupling, as our own script fitted them to its levels and r²SCAN's", "program": "The DFT code and BoltzTraP2 26.3.1", "known_error": "In our tests on 16 doped crystals with gaps under 1 eV in r²SCAN, it missed 66 measured coefficients by 20 μV/K in the median, and nine in ten by under 70. Our checks add no k-points between the lines that a note describes, so a value can occasionally be off by several times what they show, above all where many bands cross near an edge, as in a supercell."}, "notes": ["Each mass is that of one parabolic band with as many holes and the same conductivity or Seebeck coefficient. Those are of the holes alone, and count the undoped crystal's own among them.", "The values without an axis are for grains of all orientations side by side.", "While one sign of carrier conducts, the coefficient depends on how the relaxation time changes with energy, and not on its length. The second set of values has scattering in proportion to the density of states, which in doped crystals missed measurements by more, nearly always falling short, and sometimes had the wrong sign.", "Doping only moves the Fermi level in the static crystal's bands, which is crude at 10²¹ per cm³. Phonon drag and polarons are left out, and whether the crystal can be so doped or so heated isn't calculated.", "The remaining notes are on the crystal's structure and ground state.", "r²SCAN puts Cu's and Ag's filled d levels too high, so such a compound's gap is typically 0.6 to 1.1 eV too narrow, and can close."], "caution": "Some of these results are doubtful; see the notes after them.", "structure": {"cell": {"a": 4.111, "b": 14.204, "c": 10.253}, "sites": [["Sr", "4c", 0, 0.2769, 0.25], ["Cu", "4c", 0, 0.5184, 0.25], ["Sc", "4a", 0, 0, 0], ["Te", "8f", 0, 0.3602, 0.5586], ["S", "4c", 0, 0.9373, 0.25]], "relaxed_in": "r²SCAN", "starting_structure": "a calculated one from the Open Quantum Materials Database"}, "values": {"net_doping_per_cm3": [1e+18, 1e+19, 1e+20, 1e+21], "seebeck_coefficient_microvolt_per_K": {"300 K": [388, 204, 93, 23], "600 K": [519, 326, 167, 49], "900 K": [553, 398, 217, 76]}, "seebeck_coefficient_with_scattering_by_density_of_states_microvolt_per_K": {"300 K": [319, 134, 30, -1], "600 K": [424, 231, 85, 6], "900 K": [447, 301, 133, 17]}, "seebeck_coefficient_by_axis_microvolt_per_K": {"a": {"300 K": [386, 202, 90, 23], "600 K": [516, 323, 165, 47], "900 K": [553, 395, 215, 72]}, "b": {"300 K": [398, 214, 104, 22], "600 K": [534, 341, 177, 46], "900 K": [572, 408, 224, 72]}, "c": {"300 K": [370, 186, 70, 41], "600 K": [486, 293, 136, 80], "900 K": [472, 371, 200, 124]}}, "conductivity_over_relaxation_time_1e18_per_ohm_m_s": {"300 K": [0.072, 0.68, 5.2, 39], "600 K": [0.058, 0.56, 5.0, 38], "900 K": [0.054, 0.5, 4.7, 36]}, "conductivity_over_relaxation_time_by_axis_1e18_per_ohm_m_s": {"a": {"300 K": [0.14, 1.3, 9.5, 71], "600 K": [0.11, 1.1, 9.2, 69], "900 K": [0.098, 0.93, 8.7, 65]}, "b": {"300 K": [0.058, 0.55, 4.9, 40], "600 K": [0.051, 0.51, 4.9, 39], "900 K": [0.051, 0.48, 4.7, 37]}, "c": {"300 K": [0.022, 0.2, 1.2, 6.1], "600 K": [0.014, 0.14, 1.0, 6.5], "900 K": [0.012, 0.1, 0.9, 6.8]}}, "undoped_seebeck_coefficient_microvolt_per_K": {"600 K": 4, "900 K": -3}, "undoped_seebeck_coefficient_with_scattering_by_density_of_states_microvolt_per_K": {"600 K": -76, "900 K": -116}, "undoped_seebeck_coefficient_by_axis_microvolt_per_K": {"a": {"600 K": 62, "900 K": 19}, "b": {"600 K": 64, "900 K": 91}, "c": {"600 K": -376, "900 K": -316}}, "undoped_conductivity_over_relaxation_time_1e18_per_ohm_m_s": {"600 K": 0.00049, "900 K": 0.017}, "undoped_conductivity_over_relaxation_time_by_axis_1e18_per_ohm_m_s": {"a": {"600 K": 0.00086, "900 K": 0.031}, "b": {"600 K": 0.00042, "900 K": 0.015}, "c": {"600 K": 0.0002, "900 K": 0.0066}}, "undoped_carriers_of_each_sign_per_cm3": {"600 K": 4200000000000000.0, "900 K": 1.6e+17}, "fermi_level_below_the_valence_band_top_eV": {"300 K": [-0.05, 0.02, 0.13, 0.43], "600 K": [-0.17, -0.05, 0.11, 0.42], "900 K": [-0.32, -0.14, 0.06, 0.39]}, "conductivity_mass_in_electron_masses": {"300 K": [0.39, 0.41, 0.54, 0.72], "600 K": [0.49, 0.5, 0.56, 0.74], "900 K": [0.56, 0.56, 0.59, 0.78]}, "seebeck_mass_in_electron_masses": {"300 K": [0.44, 0.46, 0.71, 0.78], "600 K": [0.61, 0.63, 0.77, 0.82], "900 K": [0.73, 0.74, 0.8, 0.87]}, "highest_power_factor_over_relaxation_time_1e10_W_per_m_K2_s": {"300 K": 5.7, "600 K": 16, "900 K": 27}, "doping_at_that_power_factor_per_cm3": {"300 K": 2e+20, "600 K": 2e+20, "900 K": 3e+20}, "seebeck_coefficient_at_that_power_factor_microvolt_per_K": {"300 K": 70, "600 K": 118, "900 K": 142}, "with_a_coefficient_of_at_least_100_microvolt_per_K": {"highest_power_factor_over_relaxation_time_1e10_W_per_m_K2_s": {"300 K": 4.1}, "doping_at_that_power_factor_per_cm3": {"300 K": 8e+19}, "seebeck_coefficient_at_that_power_factor_microvolt_per_K": {"300 K": 100}}, "gap_of_these_bands_eV": 0.9}, "ground_state": {"method": "r²SCAN", "program": "dft", "energy_above_hull_meV_per_atom": 45, "magnetic_order": "none"}, "notes_on_the_results": {"notes": ["The bands are r²SCAN's, corrected by a fit to HSE06's own levels at 36 k-points. Near the edges the fit misses a point that is left out of it by about 5 meV, on average.", "The bands have a gap of 0.90 eV, against a gap of 0.46 eV in r²SCAN with spin–orbit coupling. HSE06 was made self-consistent on a thin k-mesh, which can widen a narrow gap by about 0.05 eV.", "Within 0.3 eV of their top, the valence bands have maxima at Γ (one valley) and at Γ (one valley, 0.15 eV lower).", "The sums count the calculated bands' states within 1.2 eV of the band edges, with BoltzTraP2's limit on the Fermi function's argument (fd._FD_XMAX) set to 60. For the second set, our script finds the mean squared velocity at each energy in bins of 0.005 meV, on up to eight randomly shifted k-meshes.", "BoltzTraP2 interpolated the bands from 361 k-points that symmetry leaves distinct, and misses further points near the edges by about 1 meV. The crystal's lattice planes lie up to 10.3 Å apart, so each k-point near a band edge was put on a line of 12 across the zone, at right angles to those planes. As a check, the sums were repeated with lines of half as many, and with a Fourier series that is smoother from one line to the next, each time with other random shifts. That changes the given tables of Seebeck coefficients and conductivities by 2% or less, with a coefficient's size taken as at least 86 μV/K and at most 500.", "The undoped crystal's own electrons and holes change the coefficient by 10 μV/K or more up to 10¹⁸ per cm³ at 900 K, and the second set's often at heavier doping and lower temperature too. Those values hang on the gap, and on giving electrons and holes the same relaxation time.", "The undoped values hang on the gap, and the coefficient above all on the assumption that electrons and holes have the same relaxation time. At 600 K the two sets disagree even in its sign, so the bands alone don't settle it. At 600 K they hold only for a perfect crystal, since a real one's defects can outnumber so few carriers. At 300 K so few carriers cross the gap that they aren't given.", "The highest power factor is sought among the dopings of 10¹⁷ to 10²¹ per cm³ that give the coefficient the carriers' own sign, and leave the Fermi level within 0.5 eV of the gap. At 300 K its coefficient is under 100 μV/K in size, so the carriers' own conduction of heat would leave a poor thermoelectric."]}, "run_times": {"this_property": ["r²SCAN+SOC single point with band energies, 6 runs (12 atoms, 81 k-points): from 14 s (bands at 16 k-points) to 85 s (bands at 86 k-points) on 16 vCPUs, summing to 4.2 min.", "Gaussian-process model of a hybrid's correction to the bands, 3 runs: 1 to 2 s each on 4 vCPUs (AMD EPYC), summing to 4 s.", "HSE06+SOC single point with band energies, 2 runs (12 atoms, 12 k-points, light settings): 89 s (bands at 12 k-points) and 4.9 min (bands at 18 k-points) on 16 vCPUs.", "r²SCAN+SOC single point with band energies, 2 runs (12 atoms, 81 k-points, bands at 92 k-points): 69 to 75 s each on 16 vCPUs (Intel Xeon).", "BoltzTraP2, band interpolation and Boltzmann transport, 3 runs (12 atoms, 8 bands): from 22 s to 35 s (both of those: 361 irreducible k-points) on 4 vCPUs (AMD EPYC), summing to 91 s.", "BoltzTraP2, band interpolation and search for valleys (12 atoms, 8 bands, 183 irreducible k-points): 13 s on 4 vCPUs (AMD EPYC).", "Together these used 3.6 vCPU-hours."]}}